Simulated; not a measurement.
{"material": "amorphous SiO₂/largely crystalline HfO₂ with an oxide layer of 75% Tb and 25% Ti", "family": "dipole layers between amorphous silica and largely crystalline hafnia", "design": {"dopant": "Ti", "codopant": "Tb", "share": 75}, "added_cations_1e14_per_cm2": {"Tb": 5.44, "Ti": 1.81}, "method": "Learned potentials made this structure. NEP89 quenched the two films, and PET-MAD relaxed them, and then, with every mass set to 25 u, melted the middle of the stack at 5000 K, held it at 3200 K for 4.5 ps, cooled it to 1400 K in 9 ps and then to 100 K, and relaxed it. r²SCAN in our DFT code at 500 eV (PAW, Γ point, dipole correction) then relaxed it for up to 12 steps, towards 0.12 eV/Å. Atoms tagged 0 stayed where the potentials put them, and those tagged 2 moved as one body. The undoped stacks' and crystalline oxides' values were calculated beforehand in our DFT code, with the same PAW files. A threshold shift is the vacuum step of a blank, which is the same stack with a layer of HfO₂, less this stack's. The learned potential is poor for open 4f shells, so it melted Y in place of Tb, and only the DFT relaxation tells the two apart. There Tb is trivalent, with its 4f electrons held in the core, so their levels are left out of the gap.", "check_against_measurements": "This method missed its check: for six elements, differences between mean shifts were 0.32 V off, where 0.25 was allowed and predicting no change gives 0.44. That supports a large change's direction, and not its size. The other quantities are unchecked. No measured shift was compared for Tb. Measured with Ti alone, in other stacks: about +0.25 V for 1 nm of its oxide (Maeng et al., Applied Physics Letters 96, 082905, 2010).", "limits": "There is no silicon channel, gate metal or fixed charge, and the layer was put at the interface by hand. The potentials have no explicit long-range electrostatics. PET-MAD's energies favour large dipoles more than r²SCAN's do, so it probably exaggerates differences between layers. The slab's free faces can set its gap. The melt's height is fixed by an assumed volume for each oxide, which the added thickness mostly repeats.", "note": "This is one small glass. Its step scatters from glass to glass by 0.6 to 1.2 V, depending on the layer, so only the mean of many is a prediction. A state's shares are as our DFT code divides it among the atoms, and another division would give other shares.", "caution": "Some of these results are doubtful; see the notes after them.", "zero_of_the_shifts": "The blank only adds HfO₂ to HfO₂, which should shift nothing, yet its vacuum step lies 0.26 ± 0.05 V from that of the stack with no layer, for an unknown cause. So the zero of these shifts is unsure by about that much, and those from the blank were mostly more negative than the measured ones. This layer's mean shift is negative from the blank and positive from the stack with no layer, so the calculation doesn't show which way it moves a threshold.", "threshold_shift_of_all_cells_V": {"mean": -0.257, "standard_error": 0.068, "cells": 128, "mean_from_the_stack_with_no_layer": 0.008}, "r2SCAN": {"vacuum_step_hafnia_less_silica_eV": -0.995, "slab_gap_eV": 3.694, "highest_filled_state_shares": {"O": 0.95, "Si": 0.0, "Hf": 0.04, "Ti": 0.0, "Tb": 0.0}, "lowest_empty_state_shares": {"O": 0.23, "Si": 0.0, "Hf": 0.04, "Ti": 0.71, "Tb": 0.03}, "threshold_shift_V": -0.68, "largest_force_left_eV_per_angstrom": 0.092, "dopants": {"Tb": {"effective_coordination_number": 5.45, "oxygen_bond_angstrom": 2.282, "share_of_its_oxygens_on_Si": 0.46, "share_of_its_oxygens_on_Hf": 0.58}, "Ti": {"effective_coordination_number": 4.63, "oxygen_bond_angstrom": 1.874, "share_of_its_oxygens_on_Si": 0.2, "share_of_its_oxygens_on_Hf": 0.7}}, "Si_O_Si_bridges": 43, "oxygens_on_one_Si": 10, "O_O_bonds": 0}, "structure_from_the_learned_potentials": {"cell_angstrom": [10.5, 10.5, 29.0], "elements": "O O O Si O O O Si Si Si O O O O Si O O O O O O O O O O Si Si O O O Si Si O Si O O Si O O O Si Si Si O Si O O Si O O O O O O O O Si O Si O O Si Si O Si O Si Si O Si O O O Hf O O Hf O O Hf O O O Hf O O Hf Hf Hf O O Hf Hf O O O Hf Hf O O O O O O O Hf O Hf Hf Hf O O O O O O O Hf O O Hf O O Hf O Hf O O O Hf Hf O Hf O O O O O O O O Hf Hf O O O O Ti Tb Tb O Tb O Ti Tb O O O Tb Tb O O O O O", "tags": "100111011010110110000010100110101110001000001010011100100010110000110111221221111112122221112211212222122111121212221111221121111111212112222121111111111111111111111", "positions_angstrom": [[8.513, 9.822, 11.766], [8.244, 7.063, 5.06], [1.873, 1.411, 6.879], [5.157, 4.273, 11.781], [0.01, 5.198, 14.446], [2.478, 6.373, 10.056], [1.326, 9.439, 7.148], [7.745, 5.768, 11.095], [9.683, 2.586, 9.482], [7.905, 9.722, 8.355], [9.6, 1.328, 12.724], [9.821, 8.393, 6.338], [7.965, 7.373, 11.286], [3.706, 7.608, 12.156], [4.308, 3.884, 6.268], [2.463, 1.339, 11.197], [5.08, 3.129, 12.927], [9.495, 9.501, 8.685], [7.973, 9.884, 5.144], [5.726, 4.216, 5.545], [7.394, 2.097, 5.412], [3.8, 10.243, 7.373], [6.588, 3.248, 16.731], [7.485, 3.846, 7.461], [7.489, 5.711, 9.454], [7.238, 3.66, 5.848], [0.405, 1.994, 6.628], [0.277, 2.695, 10.658], [6.963, 1.386, 12.248], [1.698, 5.361, 7.615], [4.565, 8.836, 12.756], [2.68, 9.256, 7.996], [2.592, 3.693, 10.008], [2.393, 10.192, 11.157], [8.599, 1.583, 10.178], [7.784, 0.582, 7.474], [1.443, 4.853, 6.084], [3.001, 4.612, 5.574], [1.705, 0.376, 14.327], [8.394, 4.509, 5.07], [8.338, 4.94, 8.319], [3.43, 1.327, 7.268], [1.965, 6.646, 8.554], [0.536, 7.417, 8.611], [7.345, 8.836, 11.178], [4.382, 4.26, 7.872], [9.354, 4.12, 9.238], [0.031, 8.687, 7.741], [7.431, 8.528, 7.316], [2.579, 9.673, 9.606], [3.705, 10.124, 12.238], [6.019, 8.915, 12.075], [0.649, 3.451, 5.991], [0.347, 5.81, 5.281], [7.046, 9.487, 9.704], [4.195, 2.248, 6.181], [9.213, 5.822, 5.596], [9.158, 5.789, 7.223], [8.42, 0.969, 11.695], [9.852, 1.128, 5.748], [5.182, 3.599, 10.295], [1.19, 6.274, 14.056], [8.248, 0.815, 5.92], [3.086, 7.684, 7.935], [8.273, 8.459, 5.901], [10.147, 2.132, 8.024], [2.862, 6.342, 11.619], [4.005, 3.415, 9.219], [3.798, 1.894, 8.741], [1.803, 2.808, 11.115], [1.111, 9.549, 11.815], [6.357, 5.336, 11.847], [9.198, 1.107, 21.664], [5.275, 9.943, 22.365], [4.789, 6.308, 19.813], [4.001, 2.801, 23.563], [5.474, 6.264, 22.053], [7.857, 3.156, 14.297], [8.399, 8.402, 14.412], [3.513, 4.761, 19.456], [5.646, 7.124, 16.613], [7.758, 5.497, 18.686], [1.952, 4.852, 18.214], [2.894, 7.826, 23.309], [10.155, 10.225, 15.896], [1.106, 4.477, 21.87], [5.368, 2.731, 22.023], [7.828, 1.064, 23.201], [0.437, 6.473, 21.852], [0.139, 6.22, 16.88], [8.166, 0.714, 17.56], [8.313, 2.288, 16.233], [2.654, 4.48, 23.172], [3.455, 9.781, 23.758], [9.014, 3.946, 21.447], [7.264, 7.016, 20.985], [0.036, 2.675, 22.13], [6.855, 0.556, 19.312], [6.073, 8.212, 22.854], [6.923, 6.051, 23.55], [3.86, 4.384, 21.527], [6.388, 4.449, 21.646], [2.457, 5.884, 15.006], [8.788, 9.585, 23.163], [1.2, 8.421, 22.4], [9.241, 6.966, 15.605], [8.412, 8.148, 17.103], [8.535, 7.338, 19.41], [6.516, 5.344, 17.161], [8.049, 7.685, 22.724], [2.672, 9.88, 19.771], [9.197, 2.734, 23.682], [9.519, 3.429, 17.475], [1.523, 2.81, 23.735], [1.624, 6.235, 23.614], [1.178, 0.818, 22.194], [5.458, 9.542, 20.177], [9.068, 3.762, 19.425], [2.516, 2.461, 15.991], [2.895, 7.713, 17.896], [10.285, 9.914, 21.601], [3.928, 7.854, 21.651], [8.109, 9.442, 19.369], [1.837, 1.165, 19.474], [6.212, 0.121, 23.94], [1.15, 6.71, 18.572], [9.541, 7.987, 21.219], [2.149, 6.538, 20.329], [0.344, 2.649, 20.005], [3.878, 8.322, 19.693], [4.576, 2.447, 17.074], [5.422, 0.888, 17.952], [7.96, 4.377, 23.048], [7.308, 0.764, 15.033], [6.491, 1.002, 21.636], [0.049, 0.017, 19.759], [7.579, 2.438, 19.539], [6.722, 2.816, 23.531], [9.353, 6.11, 23.06], [3.878, 1.004, 21.687], [4.079, 6.092, 23.572], [9.737, 9.947, 17.956], [2.753, 1.2, 23.333], [1.129, 0.746, 17.668], [4.651, 4.453, 17.724], [10.37, 8.2, 18.703], [10.053, 5.865, 19.83], [6.505, 2.056, 13.909], [10.271, 9.651, 13.52], [0.913, 4.197, 16.384], [3.335, 2.561, 19.009], [3.208, 1.889, 13.733], [10.31, 2.435, 15.284], [0.971, 1.072, 15.805], [6.914, 9.17, 15.655], [7.841, 5.624, 15.726], [0.529, 7.7, 14.456], [4.909, 1.81, 15.1], [9.841, 3.532, 13.088], [3.698, 7.424, 15.896], [4.75, 8.777, 14.38], [3.784, 5.088, 11.973], [1.706, 3.263, 12.671], [1.498, 6.234, 12.472], [8.894, 4.91, 11.778]]}, "structure_after_r2SCAN": {"cell_angstrom": [10.5, 10.5, 29.0], "elements": "O O O Si O O O Si Si Si O O O O Si O O O O O O O O O O Si Si O O O Si Si O Si O O Si O O O Si Si Si O Si O O Si O O O O O O O O Si O Si O O Si Si O Si O Si Si O Si O O O Hf O O Hf O O Hf O O O Hf O O Hf Hf Hf O O Hf Hf O O O Hf Hf O O O O O O O Hf O Hf Hf Hf O O O O O O O Hf O O Hf O O Hf O Hf O O O Hf Hf O Hf O O O O O O O O Hf Hf O O O O Ti Tb Tb O Tb O Ti Tb O O O Tb Tb O O O O O", "tags": "100111011010110110000010100110101110001000001010011100100010110000110111221221111112122221112211212222122111121212221111221121111111212112222121111111111111111111111", "positions_angstrom": [[8.553, 9.928, 11.708], [8.244, 7.063, 5.06], [1.873, 1.411, 6.879], [5.174, 4.412, 11.73], [-0.03, 5.445, 14.362], [2.509, 6.408, 10.038], [1.326, 9.439, 7.148], [7.733, 5.878, 11.019], [9.678, 2.618, 9.465], [7.905, 9.722, 8.355], [9.557, 1.477, 12.689], [9.821, 8.393, 6.338], [8.061, 7.462, 11.183], [3.738, 7.687, 12.145], [4.308, 3.884, 6.268], [2.508, 1.452, 11.172], [5.172, 3.31, 12.9], [9.495, 9.501, 8.685], [7.973, 9.884, 5.144], [5.726, 4.216, 5.545], [7.394, 2.097, 5.412], [3.8, 10.243, 7.373], [6.606, 3.606, 16.564], [7.485, 3.846, 7.461], [7.468, 5.755, 9.392], [7.238, 3.66, 5.848], [0.405, 1.994, 6.628], [0.286, 2.711, 10.623], [6.915, 1.409, 12.234], [1.698, 5.361, 7.615], [4.61, 8.945, 12.664], [2.68, 9.256, 7.996], [2.584, 3.754, 9.931], [2.44, 10.303, 11.106], [8.55, 1.677, 10.158], [7.784, 0.582, 7.474], [1.443, 4.853, 6.084], [3.001, 4.612, 5.574], [1.789, 0.596, 14.243], [8.394, 4.509, 5.07], [8.338, 4.94, 8.319], [3.43, 1.327, 7.268], [1.965, 6.646, 8.554], [0.536, 7.417, 8.611], [7.407, 8.909, 11.151], [4.382, 4.26, 7.872], [9.384, 4.157, 9.219], [0.031, 8.687, 7.741], [7.431, 8.528, 7.316], [2.568, 9.731, 9.576], [3.812, 10.218, 12.064], [6.095, 8.916, 12.062], [0.649, 3.451, 5.991], [0.347, 5.81, 5.281], [7.032, 9.545, 9.692], [4.195, 2.248, 6.181], [9.213, 5.822, 5.596], [9.158, 5.789, 7.223], [8.385, 1.068, 11.675], [9.852, 1.128, 5.748], [5.178, 3.651, 10.288], [1.18, 6.48, 13.978], [8.248, 0.815, 5.92], [3.086, 7.684, 7.935], [8.273, 8.459, 5.901], [10.147, 2.132, 8.024], [2.878, 6.436, 11.596], [4.013, 3.42, 9.209], [3.798, 1.894, 8.741], [1.807, 2.896, 11.06], [1.172, 9.681, 11.798], [6.318, 5.535, 11.753], [9.248, 1.57, 21.482], [5.324, 10.406, 22.183], [4.829, 6.757, 19.591], [4.05, 3.264, 23.381], [5.523, 6.727, 21.87], [7.9, 3.37, 14.163], [8.456, 8.665, 14.32], [3.587, 5.183, 19.272], [5.638, 7.436, 16.452], [7.793, 5.877, 18.54], [2.034, 5.291, 18.058], [2.944, 8.289, 23.127], [10.258, 10.494, 15.819], [1.156, 4.94, 21.688], [5.417, 3.194, 21.84], [7.878, 1.527, 23.019], [0.486, 6.936, 21.67], [0.145, 6.526, 16.779], [8.283, 1.184, 17.507], [8.366, 2.674, 16.125], [2.704, 4.943, 22.99], [3.505, 10.244, 23.576], [9.064, 4.405, 21.27], [7.308, 7.464, 20.804], [0.085, 3.138, 21.947], [6.93, 0.999, 19.193], [6.123, 8.675, 22.672], [6.972, 6.514, 23.368], [3.91, 4.847, 21.345], [6.438, 4.912, 21.464], [2.439, 6.04, 14.916], [8.838, 10.048, 22.981], [1.249, 8.884, 22.218], [9.246, 7.221, 15.522], [8.319, 8.362, 17.008], [8.567, 7.767, 19.218], [6.544, 5.696, 17.022], [8.099, 8.148, 22.542], [2.749, 10.336, 19.581], [9.246, 3.197, 23.5], [9.548, 3.842, 17.325], [1.573, 3.273, 23.553], [1.674, 6.698, 23.432], [1.228, 1.281, 22.012], [5.521, 9.976, 20.013], [9.068, 4.235, 19.258], [2.61, 2.769, 15.801], [2.903, 8.157, 17.721], [10.335, 10.377, 21.419], [3.977, 8.317, 21.469], [8.191, 9.879, 19.232], [1.917, 1.629, 19.36], [6.261, 0.584, 23.758], [1.182, 7.121, 18.415], [9.594, 8.449, 21.026], [2.18, 7.027, 20.167], [0.412, 3.102, 19.84], [3.925, 8.762, 19.506], [4.642, 2.805, 16.933], [5.488, 1.29, 17.849], [8.01, 4.84, 22.866], [7.405, 1.015, 15.039], [6.541, 1.466, 21.454], [0.156, 0.462, 19.605], [7.563, 2.932, 19.387], [6.771, 3.279, 23.349], [9.402, 6.573, 22.878], [3.927, 1.468, 21.505], [4.129, 6.555, 23.39], [9.831, 10.411, 17.859], [2.803, 1.663, 23.151], [1.176, 1.246, 17.546], [4.683, 4.846, 17.53], [10.404, 8.623, 18.473], [10.09, 6.31, 19.663], [6.562, 2.212, 13.868], [10.32, 9.876, 13.489], [0.99, 4.491, 16.281], [3.411, 2.995, 18.846], [3.29, 2.108, 13.662], [10.365, 2.71, 15.176], [1.039, 1.368, 15.682], [6.884, 9.38, 15.53], [7.841, 5.892, 15.555], [0.605, 7.931, 14.397], [4.992, 1.977, 15.04], [9.893, 3.699, 13.001], [3.657, 7.675, 15.754], [4.753, 9.013, 14.281], [3.771, 5.163, 11.948], [1.72, 3.419, 12.585], [1.484, 6.386, 12.399], [8.86, 4.981, 11.667]]}, "notes_on_the_results": {"known_limit": "Where our DFT code holds a lanthanide's 4f shell in the core, it uses pslibrary's PAW files with an added f projector. That projector was set by agreement with VASP, so a repeat in VASP isn't wholly independent. "}, "run_times": ["melt and quench of 2 cells with the learned potential PET-MAD, 64 runs (165 atoms): 2,053 to 5,616 s each on 4 vCPUs (AMD EPYC, Intel Xeon).", "r²SCAN relaxation in our DFT code, 128 runs (165 atoms): 130 to 933 s each on 16 vCPUs (AMD EPYC, Intel Xeon).", "HSE06 single point in our DFT code, 4 runs (165 atoms): 661 to 766 s each on 16 vCPUs (AMD EPYC)."]}